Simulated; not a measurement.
{"formula": "MgF2", "space_group": "P4_2/mnm", "property": "the optical frequencies, with the atoms that move in each", "method": {"name": "lattice dynamics at Γ, starting from the crystal as relaxed in vdW-DF2", "program": "VASP 6.6.1", "run_in": "vdW-DF2", "as_run": ["VASP calculated the vibrations at Γ from displacements in vdW-DF2, for the relaxed crystal."], "in_general": "The harmonic frequencies at the zone centre of the primitive cell are calculated in the ground state's own method and magnetic order, for a metal or an insulator. They leave out the longitudinal shift, anharmonicity and the rest of the zone, so they can't show that a crystal is stable. Against 15 or more crystals' measurements, r²SCAN's and HSE06's highest frequency was typically 2 or 3% off, more if soft. Our DFT code gives the force constants, or VASP the forces on displaced atoms, from which our own scripts take them. The scripts impose the crystal's symmetry and the acoustic sum rule, and find the modes."}, "notes": ["VASP calculated the vibrations at Γ from displacements in vdW-DF2, for the relaxed crystal."], "values": {"lowest_optical_vibration_at_Γ_in_cm⁻¹": 90, "highest_vibration_at_Γ_without_the_longitudinal_shift_in_cm⁻¹": 495}, "structure": {"cell": {"a": 4.709, "c": 3.102}, "sites": [["Mg", "2a", 0, 0, 0], ["F", "4f", 0.3031, 0.3031, 0]], "relaxed_in": "vdW-DF2", "starting_structure": "a measured one from the Crystallography Open Database"}, "notes_on_the_results": {"notes": ["Optical vibrations at Γ in cm⁻¹, each with the element that has the largest share of its kinetic energy: 90 (100% F), 202 (58% Mg), 240 (×2, 70% F), 279 (×2, 100% F), 293 (100% F), 378 (61% Mg), 389 (100% F), 392 (×2, 94% Mg), 402 (58% F), 430 (×2, 63% F), 495 (100% F). In a polar crystal these are the transverse frequencies.", "Each element's frequency in cm⁻¹, if one of its atoms moved in every primitive cell, all in step, with the other atoms held, as a root mean square over sites and directions: Mg 326 and F 309. That leaves out the forces between an atom and its own copies, the nearest 3.1 Å away, so an atom that moved alone could be far faster. The root mean square of all the frequencies at Γ, with the three acoustic ones as zero, is 315 cm⁻¹."]}, "run_times": {"this_calculation": ["VASP, vdW-DF2 forces in one displaced cell for Γ phonons, 8 runs (6 atoms, 128 k-points): 25 to 42 s each on 16 vCPUs (AMD EPYC), summing to 4.5 min."]}}